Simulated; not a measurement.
{"formula": "Ba2Ca2BiPO", "space_group": "I4mm", "property": "lattice thermal conductivity", "of": {"temperature_K": 300}, "method": {"name": "the phonons' Boltzmann equation with three-phonon, four-phonon and isotope scattering, and wave-like tunnelling between branches, on forces from r²SCAN+rVV10", "program": "The DFT code, phono3py 4.13 and FourPhonon 1.3, with our own scripts for the force constants", "known_error": "In our test of r²SCAN near 300 K on 44 crystals that are bonded in three dimensions, it lay typically 13% above single crystals' measured values and 50% above polycrystals', and one in ten was off by a factor of 2."}, "notes": ["Bi and P are ordered here on sites with like surroundings, over which a real sample may mix them at random. The conductivity is the ordered model's. Scattering by disorder is left out, so the disordered alloy's may be several times lower, above all where it mixes unlike masses.", "The conductivity is a mean over directions, for the perfect lattice as it is at 0 K, whether or not that survives to this temperature.", "The force constants were fitted to the forces in 148 randomly displaced supercells, with Born charges found by perturbation theory with r²SCAN.", "The strongest bonds set the cubic forces' share, which says little of a loosely held atom.", "The carriers' medians are weighted by the heat that each mode carries, and that of the free path needn't be the product of the other two. These medians follow whichever modes still carry the heat, so more scattering can raise them.", "The carriers' speed along a direction is only its part that way, and the figures that name no direction are of the mean.", "Branches are counted from the lowest at each wavevector.", "The phonons' mesh has 1,350 wavevectors, and a listed mode's share of the heat is that of all its equivalent wavevectors together. The modes nearest Γ also stand for the longer waves that the mesh misses, so their shares, and those of the lowest frequencies, depend on the mesh.", "Tunnelling between branches is in the conductivity, and is left out of the shares of the heat and of the medians.", "An element's sites are numbered in the order in which the structure lists them.", "Wavevectors q are in the reciprocal axes of the conventional cell.", "The vibrations are calculated without spin–orbit coupling, which can shift them with such heavy atoms.", "The remaining notes are on the crystal's structure and ground state.", "The ground state's two gaps alone don't show whether spin–orbit coupling has inverted the bands.", "Without spin–orbit coupling, the gap in r²SCAN+rVV10 of a compound of Pb, Bi or Po can be far wider than the real one, as it is in PbTe and Bi₂Te₃.", "With spin–orbit coupling a gap in r²SCAN+rVV10 is usually too narrow, unless the bands are inverted, so it needn't be nearer the real one than the gap without."], "structure": {"cell": {"a": 4.769, "c": 17.398}, "sites": [["Ba", "2a", 0, 0, 0], ["Ba", "2a", 0, 0, 0.3401], ["Ca", "4b", 0, 0.5, 0.1563], ["Bi", "2a", 0, 0, 0.7905], ["P", "2a", 0, 0, 0.5407], ["O", "2a", 0, 0, 0.1526]], "relaxed_in": "r²SCAN+rVV10", "starting_structure": "a calculated one from the Open Quantum Materials Database"}, "values": {"conductivity_W_per_m_K": 2.8, "conductivity_by_axis_W_per_m_K": {"a": 3.4, "b": 3.4, "c": 1.5}, "isotopically_pure_conductivity_W_per_m_K": 2.8, "conductivity_in_100_nm_grains_W_per_m_K": 1.8, "conductivity_by_axis_within_one_100_nm_grain_W_per_m_K": {"a": 2.4, "b": 2.4, "c": 0.74}, "frequency_below_which_heat_is_carried_in_100_nm_grains_cm-1": {"50%": 58, "90%": 220}, "percent_of_heat_by_the_lowest_three_branches_in_100_nm_grains": 51, "lattice_thermal_diffusivity_mm2_per_s": 2.0, "isochoric_heat_capacity_MJ_per_m3_K": 1.38, "heat_carriers": {"median_free_path_nm": 36, "median_speed_km_per_s": 2.1, "median_lifetime_ps": 17, "percent_of_heat_capacity_that_carries_half_the_heat": 0.95}, "heat_carriers_along_the_best_direction": {"median_speed_km_per_s": 1.7, "median_lifetime_ps": 13, "percent_of_heat_capacity_that_carries_half_the_heat": 0.89}, "heat_carriers_along_the_worst_direction": {"median_speed_km_per_s": 1.7, "median_lifetime_ps": 34, "percent_of_heat_capacity_that_carries_half_the_heat": 0.13}, "frequency_below_which_heat_is_carried_cm-1": {"50%": 37, "90%": 180}, "percent_of_heat_by_frequency_cm-1": {"0 to 25": 28, "25 to 50": 32, "50 to 75": 15, "75 to 100": 4, "100 to 125": 4, "125 to 150": 4, "150 to 175": 2, "175 to 200": 2, "200 to 225": 2, "225 to 250": 1, "over 250": 5}, "percent_of_heat_by_branch": {"1": 24, "2": 21, "3": 21, "4": 5, "5": 5, "6": 2, "7 to 21": 22}, "modes_that_carry_the_most_heat": [{"branch": 1, "at": "q = (1/15, 0, 0)", "equivalent_wavevectors": 4, "frequency_cm-1": 10, "speed_km_per_s": 2.2, "lifetime_ps": 300, "percent_of_heat": 5.3}, {"branch": 3, "at": "q = (1/15, 0, 0)", "equivalent_wavevectors": 4, "frequency_cm-1": 19, "speed_km_per_s": 4.0, "lifetime_ps": 76, "percent_of_heat": 4.5}, {"branch": 3, "at": "q = (1/15, 0, 1/3)", "equivalent_wavevectors": 8, "frequency_cm-1": 29, "speed_km_per_s": 3.5, "lifetime_ps": 35, "percent_of_heat": 3.5}, {"branch": 3, "at": "q = (1/15, 1/15, 1/3)", "equivalent_wavevectors": 8, "frequency_cm-1": 36, "speed_km_per_s": 3.6, "lifetime_ps": 33, "percent_of_heat": 3.0}, {"branch": 2, "at": "q = (1/15, 0, 1/3)", "equivalent_wavevectors": 8, "frequency_cm-1": 20, "speed_km_per_s": 2.6, "lifetime_ps": 39, "percent_of_heat": 2.2}, {"branch": 2, "at": "q = (0, 0, 1/3)", "equivalent_wavevectors": 2, "frequency_cm-1": 13, "speed_km_per_s": 1.9, "lifetime_ps": 180, "percent_of_heat": 1.9}, {"branch": 1, "at": "q = (0, 0, 1/3)", "equivalent_wavevectors": 2, "frequency_cm-1": 13, "speed_km_per_s": 1.9, "lifetime_ps": 180, "percent_of_heat": 1.9}, {"branch": 1, "at": "q = (1/15, 1/15, 1/3)", "equivalent_wavevectors": 8, "frequency_cm-1": 20, "speed_km_per_s": 2.1, "lifetime_ps": 58, "percent_of_heat": 1.8}], "heat_capacity_weighted_anharmonic_linewidth_percent_of_frequency": 2.4, "cubic_forces_at_classical_thermal_displacements_percent_of_harmonic": 16, "four_phonon_percent_of_heat_carrying_phonons_scattering": 12, "tunnelling_percent_of_conductivity": 5}, "ground_state": {"method": "r²SCAN+rVV10", "program": "dft", "energy_above_hull_meV_per_atom": 21, "magnetic_order": "none"}, "notes_on_the_results": {"notes": ["The conductivity would be 15% higher without four-phonon scattering, and 1% lower in the relaxation-time approximation.", "Our own correction for the longest sound waves, which phono3py's mesh samples poorly, gives 12% of the conductivity.", "The grains' walls are taken to scatter every phonon. The conductivity in grains includes 0.13 W/(m K) of tunnelling, which was calculated again with the walls' scattering added to the modes' widths. The values by axis within one grain include tunnelling.", "Tunnelling isn't calculated again for the mean values without four-phonon scattering and with one isotope of each element, but is held at 0.13 W/(m K).", "By the fitted force constants, the lowest optical mode at Γ is 57 cm⁻¹, moving the atoms mostly perpendicular to c, with 70% of its kinetic energy on Ba (63% on Ba1) and 28% on Bi; and the lowest mode of the waves that double the cell, at the zone-boundary point q = (0, 0, 1), is 29 cm⁻¹, moving the atoms mostly perpendicular to c, with 48% of its kinetic energy on Bi, 32% on Ba (20% on Ba2 and 12% on Ba1) and 14% on Ca. Under 40 cm⁻¹ the fit can be off by tens of cm⁻¹, and can hide a weak instability. A mode can be low because its atoms are heavy, so these shares needn't show which atom is held most loosely.", "A separate calculation of its harmonic spectrum, by frozen waves, found no imaginary mode at its own wavevectors."]}, "run_times": {"this_property": ["Drawing of randomly displaced supercells: 1 s on 4 vCPUs (Intel Xeon).", "r²SCAN+rVV10 single point, 84 runs: from 5 s (35 atoms, 6 k-points) to 32 s (35 atoms, 3×3×3 k-mesh) on 16 vCPUs, summing to 17 min.", "r²SCAN+rVV10 single point, 68 runs: from 17 s (21 atoms, 12 k-points) to 42 s (28 atoms, 2×2×2 k-mesh) on 4 vCPUs (Intel Xeon), summing to 30 min.", "r²SCAN DFPT permittivity and Born charges with their ground state (7 atoms, 243 k-points, further k-points of its own for the field's response): 54 s on 16 vCPUs (Intel Xeon).", "phono3py and FourPhonon, phonon Boltzmann transport with three-phonon scattering and randomly sampled four-phonon processes, after a fit of force constants to given forces (7 atoms, 1,350 three-phonon q-points): 3.3 min on 16 vCPUs (AMD EPYC).", "Together these used 7.8 vCPU-hours."]}}